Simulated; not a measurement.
{"formula": "RhPSe", "space_group": "P2_13", "property": "lattice thermal conductivity", "of": {"temperature_K": 600}, "method": {"name": "the phonons' Boltzmann equation with three-phonon, four-phonon and isotope scattering, and wave-like tunnelling between branches, on forces from r²SCAN", "program": "The DFT code, phono3py 4.13 and FourPhonon 1.3, with our own scripts for the force constants", "known_error": "In our test of r²SCAN near 300 K on 44 crystals that are bonded in three dimensions, it lay typically 13% above single crystals' measured values and 50% above polycrystals', and one in ten was off by a factor of 2."}, "notes": ["The crystal is taken as perfectly ordered, and any mixing of its elements on one kind of site, as in a solid solution, would usually lower the conductivity, and greatly if their masses differ widely.", "The conductivity is a mean over directions, for the perfect lattice as it is at 0 K, whether or not that survives to this temperature.", "The force constants were fitted to the forces in 90 randomly displaced supercells, with Born charges found by perturbation theory with r²SCAN.", "The strongest bonds set the cubic forces' share, which says little of a loosely held atom.", "The carriers' medians are weighted by the heat that each mode carries, and that of the free path needn't be the product of the other two. These medians follow whichever modes still carry the heat, so more scattering can raise them.", "Branches are counted from the lowest at each wavevector.", "The phonons' mesh has 729 wavevectors, and a listed mode's share of the heat is that of all its equivalent wavevectors together. The modes nearest Γ also stand for the longer waves that the mesh misses, so their shares, and those of the lowest frequencies, depend on the mesh.", "Tunnelling between branches is in the conductivity, and is left out of the shares of the heat and of the medians.", "The grains' walls are taken to scatter every phonon.", "Wavevectors q are in the reciprocal axes of the conventional cell.", "The remaining notes are on the crystal's structure and ground state.", "A real form can lie above another if it is made at high pressure or temperature. DFT can also misrank two forms, as r²SCAN puts rutile above anatase, and hcp Co above bcc.", "The gap in r²SCAN is typically 20 to 30% too narrow, by our tests."], "structure": {"cell": {"a": 5.826}, "sites": [["Rh", "4a", 0.0138, 0.0138, 0.0138], ["P", "4a", 0.6135, 0.6135, 0.6135], ["Se", "4a", 0.3847, 0.3847, 0.3847]], "relaxed_in": "r²SCAN", "starting_structure": "a calculated one from the Materials Project"}, "values": {"conductivity_W_per_m_K": 16, "isotopically_pure_conductivity_W_per_m_K": 17, "conductivity_in_100_nm_grains_W_per_m_K": 9.8, "frequency_below_which_heat_is_carried_in_100_nm_grains_cm-1": {"50%": 107, "90%": 171}, "percent_of_heat_by_the_lowest_three_branches_in_100_nm_grains": 72, "lattice_thermal_diffusivity_mm2_per_s": 6.7, "isochoric_heat_capacity_MJ_per_m3_K": 2.43, "heat_carriers": {"median_free_path_nm": 68, "median_speed_km_per_s": 3.4, "median_lifetime_ps": 17, "percent_of_heat_capacity_that_carries_half_the_heat": 2.1}, "frequency_below_which_heat_is_carried_cm-1": {"50%": 93, "90%": 159}, "percent_of_heat_by_frequency_cm-1": {"0 to 40": 7, "40 to 60": 16, "60 to 80": 16, "80 to 100": 19, "100 to 120": 17, "120 to 140": 10, "140 to 160": 5, "160 to 180": 5, "over 180": 5}, "percent_of_heat_by_branch": {"1": 32, "2": 25, "3": 23, "4": 6, "5": 3, "6": 1, "7 to 36": 9}, "modes_that_carry_the_most_heat": [{"branch": 3, "at": "q = (1/9, 1/9, 0)", "equivalent_wavevectors": 12, "frequency_cm-1": 56, "speed_km_per_s": 6.1, "lifetime_ps": 35, "percent_of_heat": 4.4}, {"branch": 3, "at": "q = (1/9, 0, 0)", "equivalent_wavevectors": 6, "frequency_cm-1": 44, "speed_km_per_s": 6.8, "lifetime_ps": 32, "percent_of_heat": 2.9}, {"branch": 1, "at": "q = (1/9, 1/9, 0)", "equivalent_wavevectors": 12, "frequency_cm-1": 31, "speed_km_per_s": 3.5, "lifetime_ps": 60, "percent_of_heat": 2.5}, {"branch": 3, "at": "q = (2/9, 1/9, 1/9)", "equivalent_wavevectors": 24, "frequency_cm-1": 95, "speed_km_per_s": 5.5, "lifetime_ps": 16, "percent_of_heat": 2.4}, {"branch": 3, "at": "q = (1/9, 1/9, 1/9)", "equivalent_wavevectors": 8, "frequency_cm-1": 67, "speed_km_per_s": 5.9, "lifetime_ps": 29, "percent_of_heat": 2.0}, {"branch": 2, "at": "q = (1/9, 0, 0)", "equivalent_wavevectors": 6, "frequency_cm-1": 22, "speed_km_per_s": 3.5, "lifetime_ps": 74, "percent_of_heat": 1.7}, {"branch": 1, "at": "q = (2/9, 1/9, 1/9)", "equivalent_wavevectors": 24, "frequency_cm-1": 58, "speed_km_per_s": 3.7, "lifetime_ps": 24, "percent_of_heat": 1.7}, {"branch": 2, "at": "q = (2/9, 1/9, 1/9)", "equivalent_wavevectors": 24, "frequency_cm-1": 62, "speed_km_per_s": 3.9, "lifetime_ps": 21, "percent_of_heat": 1.7}], "heat_capacity_weighted_anharmonic_linewidth_percent_of_frequency": 0.59, "cubic_forces_at_classical_thermal_displacements_percent_of_harmonic": 15, "four_phonon_percent_of_heat_carrying_phonons_scattering": 4, "tunnelling_percent_of_conductivity": 1}, "ground_state": {"method": "r²SCAN", "program": "dft", "energy_above_hull_meV_per_atom": 20, "magnetic_order": "none"}, "notes_on_the_results": {"notes": ["The conductivity would be 4% higher without four-phonon scattering, and unchanged in the relaxation-time approximation.", "Our own correction for the longest sound waves, which phono3py's mesh samples poorly, gives 7% of the conductivity.", "By the fitted force constants, the lowest optical mode at Γ is 146 cm⁻¹, with 47% of its kinetic energy on Rh and 43% on Se; and the lowest mode of the waves that double the cell, at X, is 94 cm⁻¹, moving the atoms mostly across the wavevector, with 47% of its kinetic energy on Rh, 40% on Se and 13% on P.", "A separate calculation of its harmonic spectrum, by frozen waves, found no imaginary mode at its own wavevectors.", "The remaining notes are on the crystal's structure and ground state.", "The crystal lies 20 meV per atom above another structure of this formula, one from Alexandria in space group Pca2_1."]}, "run_times": {"this_property": ["Drawing of randomly displaced supercells: 2 s on 4 vCPUs (AMD EPYC).", "r²SCAN single point, 68 runs: from 11 s (48 atoms, 2×2×2 k-mesh) to 39 s (60 atoms, 12 k-points) on 16 vCPUs, summing to 22 min.", "r²SCAN single point, 26 runs: from 20 s (36 atoms, 2×2×2 k-mesh) to 53 s (60 atoms, 4 k-points) on 4 vCPUs (AMD EPYC), summing to 15 min.", "r²SCAN DFPT permittivity and Born charges with their ground state (12 atoms, 5×5×5 k-mesh, further k-points of its own for the field's response): 21 s on 16 vCPUs (AMD EPYC).", "phono3py and FourPhonon, phonon Boltzmann transport with three-phonon scattering and randomly sampled four-phonon processes, after a fit of force constants to given forces (12 atoms, 729 three-phonon q-points): 84 s on 16 vCPUs (AMD EPYC).", "Together these used 7.2 vCPU-hours."]}}